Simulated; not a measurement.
{"formula": "MgFe2NbO6", "space_group": "P1", "property": "magnetic ground state among collinear orders", "method": {"name": "r²SCAN+U (U = 2.5 eV on Fe)", "program": "dft", "known_error": "On oxides and halides with a U in our tests, it told rightly whether a magnet has a net moment or is an antiferromagnet in 158 of 184, missed measured ordered moments by 0.3 μB on average, and gave an order to 10 of 11 that really have none. Its competing phases and elements may have used any of our builds. Put on one zero, their energies agreed within 0.13 meV per atom in nine of ten, but about one magnetic run in fifty ended in another state."}, "notes": ["The moments are spins alone, and a site's is that within a sphere whose radius is about 0.4 of its atom's shortest bond.", "A label such as Fe1 counts that element's sites, in the structure's order.", "In our tests on oxides, the gap in r²SCAN with a U missed measured ones by 0.5 eV on average, and was about as often too wide as too narrow."], "caution": "Some of these results are doubtful; see the notes after them.", "structure": {"cell": {"a": 5.148, "b": 5.159, "c": 5.521, "alpha": 91.02, "beta": 116.83, "gamma": 119.56}, "sites": [["Mg", "1a", 0, 0, 0], ["Fe", "1a", 0.4166, 0.7044, 0.1252], ["Fe", "1a", 0.4265, 0.2108, 0.6398], ["Nb", "1a", 0.0009, 0.4987, 0.5047], ["O", "1a", 0.1952, 0.7824, 0.3181], ["O", "1a", 0.2076, 0.9059, 0.8007], ["O", "1a", 0.5027, 0.5937, 0.8123], ["O", "1a", 0.5336, 0.3939, 0.3219], ["O", "1a", 0.8919, 0.2952, 0.7992], ["O", "1a", 0.9308, 0.1309, 0.3229]], "relaxed_in": "r²SCAN+U (U = 2.5 eV on Fe)", "starting_structure": "a calculated one from the Alexandria database"}, "values": {"magnetic_order": "ferrimagnetic", "kind_of_order_is_decided_in_this_method": true, "net_moment_μB_per_formula_unit": 1.0, "magnetisation_T": 0.11, "site_moments_μB": {"Fe1": -3.38, "Fe2": 3.89, "O1": 0.03, "O2": 0.11, "O3": 0.1, "O4": 0.05, "O5": 0.12, "O6": 0.05}, "list_of_orders": [{"order": "the ground state's order (spins opposed in all of the Fe1–Fe2 pairs at 3.72 Å, all at 3.79 Å and none of the Fe1–Fe1 pairs at 5.53 Å)", "energy_meV_per_magnetic_atom": -73}, {"order": "spins opposed in all of the Fe1–Fe2 pairs at 3.72 Å, 2/3 at 3.79 Å and none of the Fe1–Fe1 pairs at 5.53 Å", "energy_meV_per_magnetic_atom": -55}, {"order": "spins opposed in all of the Fe1–Fe2 pairs at 3.72 Å, 2/3 at 3.79 Å and all of the Fe1–Fe1 pairs at 5.53 Å", "energy_meV_per_magnetic_atom": -53}, {"order": "parallel spins", "energy_meV_per_magnetic_atom": 0}]}, "ground_state": {"method": "r²SCAN+U", "program": "dft", "energy_above_hull_meV_per_atom": 24}, "notes_on_the_results": {"notes": ["By their coarse meshes of k-points, the list's energies can be several meV off.", "The lowest calculated mixture of competing phases rests on the fitted energy of Fe, with which that metal's compounds are usually off by 0.1 eV for each of its atoms, and seldom by over 0.3. Alloys and other metal-rich compounds of Fe are left out in r²SCAN+U, and one of them might lower the mixture.", "Spins are opposed in all of the Fe1–Fe2 pairs at 3.70 Å and in all at 3.78 Å.", "This is the lowest state found from 17 collinear starts. The list's distances and energies, per Fe, are from rougher runs with fewer k-points, on the structure relaxed from parallel spins. With the two compared states relaxed and with the full k-points, this state lies 77 meV per Fe below parallel spins. The list leaves out further states, from −48 up.", "The electrons with a U may settle in several states, and this is the lowest that a search found in this cell."]}}